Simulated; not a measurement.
{"formula": "La4Ge3", "space_group": "I-43d", "property": "surface energy and work function", "of": {"face": "(1 1 0)", "terminations": ["Ge, with LaGe at 0.81 Å beneath it as cut", "LaGe, with 2 La at 0.85 Å beneath it as cut"]}, "method": {"name": "r²SCAN on a slab", "program": "dft", "known_error": "In our r²SCAN tests, work functions were 0.2 eV too low on average and up to 0.7 (37 faces of 16 crystals), and five elements' mean surface energies within 21% of measurement; compounds' are untested."}, "notes": ["The surface stress is rough: in our test on one face of a metal, it went from 0.8 to 1.9 N/m with the mesh and the thickness.", "The cut breaks 19.2 La–Ge (3.08 to 3.44 Å) and 6.4 La–La (3.68 Å) bonds per nm², for the two new faces together.", "The slab's two sides differ, so its energy and stress are their means, and any pair of numbers is in the order of the terminations.", "The slab is bare and stoichiometric. A learned potential (PET-OMat) chose its cut and starting positions, from which r²SCAN relaxed it, with its middle held. A reconstruction may have been missed, and no other thickness was tried."], "caution": "The crystal's structure or ground state is in some doubt; see the notes after the results.", "structure": {"cell": {"a": 9.397}, "sites": [["La", "16c", 0.0656, 0.0656, 0.0656], ["Ge", "12a", 0.375, 0, 0.25]], "relaxed_in": "r²SCAN", "starting_structure": "a calculated one from the Open Quantum Materials Database", "slab": {"atoms": 28, "thickness_A": 13.3, "surface_cell": {"a": 8.14, "b": 8.14, "gamma": 109.5}}}, "values": {"mean_surface_energy_J_per_m2": 1.12, "work_function_eV": [3.74, 2.77], "mean_tensile_surface_stress_averaged_over_directions_N_per_m": 0.2, "outer_atoms_move_out_from_slab_middle_A": [{"Ge": -0.42}, {"Ge": -0.27, "La": -0.09}]}, "ground_state": {"method": "r²SCAN", "program": "dft", "energy_above_hull_meV_per_atom": 0, "magnetic_order": "none"}, "notes_on_the_results": {"notes": ["Another cut of this face gives 1.08 J/m², as the mean of its two sides.", "Another cut of this face gives 1.2 J/m².", "The remaining notes are on the crystal's structure and ground state.", "The ground state's bands, in r²SCAN, touch or overlap only slightly, and that functional can close a real gap."]}, "run_times": {"this_property": ["The learned potential PET-OMat, first guess at the structure, which DFT may not use (14 atoms): 10 s on 4 vCPUs (AMD EPYC).", "The learned potential PET-OMat, screening and relaxations of candidate slabs, 3 runs (at most 112 atoms): from 61 s (1 face) to 2.6 min (8 faces) on 16 vCPUs, summing to 5.6 min.", "r²SCAN relaxation in a fixed cell, 7 runs (cell with vacuum): from 1.8 min (42 atoms, 15 k-points, 5 steps) to 5.0 min (56 atoms, 15 k-points, 5 steps) on 16 vCPUs (AMD EPYC), summing to 19 min.", "r²SCAN single point, 9 runs: from 1.9 min (42 atoms, 36 k-points, cell with vacuum) to 4.7 min (56 atoms, 28 k-points, cell with vacuum) on 16 vCPUs (AMD EPYC), summing to 25 min.", "r²SCAN single point, 2 runs (14 atoms): 3.0 min (490 k-points) and 3.3 min (504 k-points) on 4 vCPUs (AMD EPYC).", "Together these used 13 vCPU-hours.", "These runs were for 7 cuts of its faces together."]}}